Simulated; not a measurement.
{"formula": "BaCaMgAl", "space_group": "F-43m", "property": "plasma frequency and Fermi velocity", "method": {"name": "r²SCAN", "program": "The DFT code and BoltzTraP2 26.3.1", "known_error": "In our tests on 28 metals, its plasma frequencies missed the measured ones by 13% in the median and were mostly too high, most of all in the magnets Fe and FeSn, at 1.7 and 2.6 times the measured."}, "notes": ["BoltzTraP2 interpolated the bands from 145 irreducible k-points. The sums over the Fermi surface are at 300 K, without spin–orbit coupling. The plasma frequency is Drude's, unscreened. All electrons are taken to have one mean free path λ, which isn't calculated. Correlations that make electrons heavier are left out."], "values": {"plasma_frequency_eV": 3.8, "rms_fermi_velocity_1e5_m_per_s": 4.79, "resistivity_times_mean_free_path_1e-16_ohm_m2": 17.5}, "structure": {"cell": {"a": 8.085}, "sites": [["Ba", "4a", 0, 0, 0], ["Ca", "4b", 0.5, 0.5, 0.5], ["Mg", "4c", 0.25, 0.25, 0.25], ["Al", "4d", 0.75, 0.75, 0.75]], "relaxed_in": "r²SCAN", "starting_structure": "a calculated one from the Alexandria database"}, "ground_state": {"method": "r²SCAN", "program": "dft", "energy_above_hull_meV_per_atom": 102, "magnetic_order": "none"}, "notes_on_the_results": {"notes": ["On their own k-mesh, these sums have 0.80 states per eV and atom at the Fermi level."]}, "run_times": {"this_property": ["r²SCAN single point with band energies, 5 runs (4 atoms, 7×7×7 k-mesh): from 9 s (bands at 29 k-points) to 14 s (bands at 320 k-points) on 4 vCPUs (AMD EPYC), summing to 57 s.", "BoltzTraP2, band interpolation and Boltzmann transport, 3 runs (4 atoms, 4 bands): from 6 s (72 irreducible k-points) to 7 s (29 irreducible k-points) on 4 vCPUs (AMD EPYC), summing to 19 s.", "Together these used 5.1 vCPU-minutes."]}}